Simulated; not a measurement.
{"series": "Ti(C2H5)I3* + H* → TiI3* + C2H6*, on the clean faces of conductors", "what_changes": "the face", "about": "These values are gathered from the members' own records, and the series may have further members that aren't given here. A pair of members is compared in the methods that have both. The methods disagree on it if two put it in opposite orders, each by more than any stated margin, and it's otherwise too close to tell if one is within that margin. Signs are counted likewise. A percentage is null where the mean size is within the margin. Agreement between methods doesn't show that they're right.", "quantities": [{"quantity": "the reaction's energy, in eV", "methods_and_checks": ["Plane-wave PAW DFT. rev-vdW-DF2 made the structures and vibrations, from starts that learned potentials proposed, and r²SCAN+rVV10, optB88-vdW and RPBE are single points on those structures. optB88-vdW is close kin to rev-vdW-DF2, so their agreement shows little, and RPBE has no dispersion, so it binds large fragments too weakly. A star marks what is adsorbed. Each fragment is alone in its cell on a clean face, where a film that grows is crowded and rough. Energies are electronic, with no zero-point energy unless they say so. Against 9 binding energies of H, O and small molecules on Ru, Rh and Ir, derived from measurements, the mean absolute error was 0.33 eV (29% of the mean size) in rev-vdW-DF2, 0.49 (43%) in r²SCAN+rVV10, 0.33 (29%) in optB88-vdW and 0.29 (25%) in RPBE. In rev-vdW-DF2, all of them were too strong. RPBE's error is mostly that of NH₃ and two alkanes, which it binds too weakly or not at all. In rev-vdW-DF2, 7 differences between them of over 0.2 eV (0.61 on average) were 25% off, and 100% had the right sign. So rev-vdW-DF2 missed our pass mark (0.2 eV and 25%, with differences under 50% off and 85% right in sign). Trends between faces are barely tested. No measured case had a halogen, a precursor or a large ligand, or was on Mo or a compound. In all 26 whole reactions that were checked against tabulated enthalpies (of metal halides, carbonyls and RuO₄), all four methods put the way from the gaseous precursor to the film too far uphill, by a mean 1.6 to 1.9 eV a molecule (47% to 57% of the mean size). Their spread doesn't show this error, and how it's shared among the steps is unknown."], "members": [{"member": "Al₃Ti(110)", "note": "Ti(C2H5)I3* has a moment in r²SCAN+rVV10 that differs from rev-vdW-DF2's by over 2 μB, so that energy may include the slab's own magnetism.", "rev-vdW-DF2": -0.47, "r²SCAN+rVV10": -0.44, "optB88-vdW": -0.48, "RPBE": -1.02}, {"member": "γ-TiAl(110)", "rev-vdW-DF2": -0.03, "r²SCAN+rVV10": 0.04, "optB88-vdW": -0.04, "RPBE": -0.58}], "agreement": {"margin": 0.05, "all methods but RPBE": {"on_each_member's_sign": {"agree": 1, "disagree": 0, "too_close_to_tell": 1}, "on_each_pair's_order": {"agree": 1, "disagree": 0}}, "all methods": {"on_each_member's_sign": {"agree": 1, "disagree": 0, "too_close_to_tell": 1}, "on_each_pair's_order": {"agree": 1, "disagree": 0}}, "r²SCAN+rVV10 against rev-vdW-DF2": {"on_each_member's_sign": {"agree": 1, "disagree": 0, "too_close_to_tell": 1}, "on_each_pair's_order": {"agree": 1, "disagree": 0}, "mean_difference": 0.05, "mean_absolute_difference_as_percent_of_the_mean_size": 20.0, "mean_absolute_difference_in_changes_between_members_as_percent_of_their_mean_size": 9.1}, "optB88-vdW against rev-vdW-DF2": {"on_each_member's_sign": {"agree": 1, "disagree": 0, "too_close_to_tell": 1}, "on_each_pair's_order": {"agree": 1, "disagree": 0}, "mean_difference": -0.01, "mean_absolute_difference_as_percent_of_the_mean_size": 4.0, "mean_absolute_difference_in_changes_between_members_as_percent_of_their_mean_size": 0.0}, "RPBE against rev-vdW-DF2": {"on_each_member's_sign": {"agree": 1, "disagree": 0, "too_close_to_tell": 1}, "on_each_pair's_order": {"agree": 1, "disagree": 0}, "mean_difference": -0.55, "mean_absolute_difference_as_percent_of_the_mean_size": 220.0, "mean_absolute_difference_in_changes_between_members_as_percent_of_their_mean_size": 0.0}}}, {"quantity": "the barrier, as the rise from the reactants to the highest of them, the top and the products, in eV", "methods_and_checks": ["Plane-wave PAW DFT. rev-vdW-DF2 made the structures and vibrations, from starts that learned potentials proposed, and r²SCAN+rVV10, optB88-vdW and RPBE are single points on those structures. optB88-vdW is close kin to rev-vdW-DF2, so their agreement shows little, and RPBE has no dispersion, so it binds large fragments too weakly. A star marks what is adsorbed. Each fragment is alone in its cell on a clean face, where a film that grows is crowded and rough. Energies are electronic, with no zero-point energy unless they say so. Against 15 barriers of small molecules on Ru, Rh, Ir and NiAl, derived from measurements (three are those of functionals that match molecular beams, one of them RPBE), the mean absolute error was 0.41 eV (46% of the mean size) in rev-vdW-DF2, 0.50 (55%) in r²SCAN+rVV10, 0.35 (39%) in optB88-vdW and 0.16 (18%) in RPBE. On average rev-vdW-DF2 put the 7 from the gas 0.56 eV (77%) too low, the 5 splittings on the surface 0.29 eV (31%) too low and the 3 recombinations 0.28 eV (22%) too high. In rev-vdW-DF2, 29 differences between them of over 0.2 eV (0.87 on average) were 58% off, and 86% had the right sign. So rev-vdW-DF2 missed our pass mark (0.2 eV and 25%, with differences under 50% off and 85% right in sign). RPBE met it. Trends between faces are barely tested. No measured case had a halogen, a precursor or a large ligand, or was on Mo or a silicide. In all 26 whole reactions that were checked against tabulated enthalpies (of metal halides, carbonyls and RuO₄), all four methods put the way from the gaseous precursor to the film too far uphill, by a mean 1.6 to 1.9 eV a molecule (47% to 57% of the mean size). Their spread doesn't show this error, and how it's shared among the steps is unknown."], "members": [{"member": "Al₃Ti(110)", "note": "Ti(C2H5)I3* has a moment in r²SCAN+rVV10 that differs from rev-vdW-DF2's by over 2 μB, so that energy may include the slab's own magnetism.", "r²SCAN+rVV10": 1.01, "RPBE": 0.68}, {"member": "γ-TiAl(110)", "rev-vdW-DF2": 1.45, "r²SCAN+rVV10": 1.49, "optB88-vdW": 1.44, "RPBE": 1.26}]}]}